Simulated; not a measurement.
{"formula": "ZnV2O4", "space_group": "P1", "property": "refractive index and optical absorption", "method": {"name": "r²SCAN+U by independent particles, moved to HSE06's gap, without excitons, local fields, phonons or spin–orbit coupling", "program": "dft", "known_error": "We have no test on magnets, and in our tests on 54 other crystals with direct gaps over 1.2 eV, it missed the refractive index measured below the gap by 3% on average."}, "notes": ["The onsets share the error of HSE06's gap. In our tests on seven magnetic oxides of Ti or V, HSE06's gap was 0.9 to 2.2 eV wider than the measured one.", "The remaining notes are on the crystal's structure and ground state.", "In our tests on oxides, the gap in r²SCAN with a U missed measured ones by 0.5 eV on average, and was about as often too wide as too narrow.", "r²SCAN+U can choose the wrong magnetic order, or give one to a crystal that really has none.", "With a U, an order of the d orbitals can distort a crystal far more than it really does."], "caution": "Some of these results are doubtful; see the notes after them.", "structure": {"cell": {"a": 5.938, "b": 5.947, "c": 14.606, "alpha": 89.49, "beta": 89.61, "gamma": 60.22}, "sites": [["Zn", "1a", 0, 0, 0], ["Zn", "1a", 0.0014, 0.9967, 0.3777], ["Zn", "1a", 0.3351, 0.3335, 0.0822], ["Zn", "1a", 0.6618, 0.6681, 0.6661], ["Zn", "1a", 0.6654, 0.6669, 0.4204], ["Zn", "1a", 0.9985, 0.0007, 0.7497], ["V", "1a", 0.1629, 0.6658, 0.5423], ["V", "1a", 0.1637, 0.1676, 0.542], ["V", "1a", 0.3283, 0.3371, 0.7095], ["V", "1a", 0.3347, 0.3325, 0.3325], ["V", "1a", 0.3359, 0.8309, 0.2075], ["V", "1a", 0.499, 0.001, 0.8756], ["V", "1a", 0.5006, 0.4984, 0.8749], ["V", "1a", 0.6663, 0.6679, 0.041], ["V", "1a", 0.6676, 0.1649, 0.5426], ["V", "1a", 0.834, 0.8309, 0.2078], ["V", "1a", 0.8366, 0.3342, 0.2084], ["V", "1a", 0.997, 0.5007, 0.8745], ["O", "1a", 0.0056, 0.9936, 0.1355], ["O", "1a", 0.0203, 0.4849, 0.6201], ["O", "1a", 0.1552, 0.165, 0.2859], ["O", "1a", 0.1661, 0.6821, 0.2872], ["O", "1a", 0.1738, 0.6386, 0.7939], ["O", "1a", 0.1857, 0.1725, 0.7955], ["O", "1a", 0.3119, 0.8451, 0.4692], ["O", "1a", 0.325, 0.3428, 0.9485], ["O", "1a", 0.3405, 0.3292, 0.4628], ["O", "1a", 0.3567, 0.8183, 0.9526], ["O", "1a", 0.4759, 0.4918, 0.6239], ["O", "1a", 0.4815, 0.0326, 0.6233], ["O", "1a", 0.5085, 0.9711, 0.1262], ["O", "1a", 0.5244, 0.5034, 0.1278], ["O", "1a", 0.6415, 0.1808, 0.7986], ["O", "1a", 0.6631, 0.6709, 0.2824], ["O", "1a", 0.6701, 0.6597, 0.8017], ["O", "1a", 0.6813, 0.1549, 0.2839], ["O", "1a", 0.8119, 0.8278, 0.9559], ["O", "1a", 0.8236, 0.3623, 0.9579], ["O", "1a", 0.843, 0.31, 0.4657], ["O", "1a", 0.848, 0.838, 0.4654], ["O", "1a", 0.9771, 0.5162, 0.1302], ["O", "1a", 0.9912, 0.0026, 0.6167]], "relaxed_in": "r²SCAN+U (U = 1 eV on V)", "starting_structure": "a calculated one from the Alexandria database"}, "values": {"refractive_index_at_long_wavelengths": 2.16, "electronic_permittivity": 4.67, "refractive_index_at_589_nm": 2.27, "refractive_index_at_589_nm_by_polarisation": {"at 45° from c": 2.23, "at 54° from a": 2.25, "at 37° from a": 2.34}, "birefringence_at_long_wavelengths": 0.071, "birefringence_at_589_nm": 0.106, "abbe_number": null, "onset_of_direct_absorption_at_1_per_μm_eV": 2.68, "onset_above_band_gap_eV": 0.15, "onset_of_direct_absorption_at_10_per_μm_eV": 3.01, "direct_absorption_at_589_nm_per_μm": 0, "efficiency_of_an_ideal_solar_cell_0.5_μm_thick_by_direct_absorption_percent": 8.9}, "ground_state": {"method": "r²SCAN+U", "program": "dft", "energy_above_hull_meV_per_atom": 25, "magnetic_order": "antiferromagnetic"}, "notes_on_the_results": {"notes": ["Every transition is moved up by 1.44 eV, which makes the least direct gap 2.58 eV, as in HSE06. The band gap in HSE06 is 2.53 eV, and without phonons nothing is absorbed between the two.", "The transition across r²SCAN+U's least direct gap is forbidden or nearly so: its Kane energy 2|p|²/m is under 0.01 eV. No transition at that point up to 3.0 eV higher has a mean Kane energy of 1 eV.", "Some polarisation reaches 1 per μm at 2.58 eV, and at 2.84 eV all of them do, a spread of 0.26 eV. The first polarisation lies at 47° from b and the last at 30° from b, 56° apart. In between, the strongest absorption falls back to 1.2 per μm, at 2.74 eV.", "Up to 10 eV, the mean ε₂, smoothed, has peaks of 2.9 at 3.3 eV, 1.7 at 4.5 eV and 6.8 at 8.8 eV.", "The mean index rises by 0.1581 from 656 to 486 nm, for an Abbe number of 8.1, which doesn't count, since the crystal absorbs at or near those wavelengths.", "Sunlight (AM1.5G) offers 5.9 mA/cm² above the band gap of 2.53 eV, of which a film 500 nm thick on a mirror, with no reflection at its front, absorbs 4.4 by direct transitions. With only the radiative loss of a perfect absorber with that gap, a film's efficiency would be 8.9%. That is as uncertain as the absorption near the edge.", "The shift exceeds the gap that it corrects, so the strength of the absorption near the edge is uncertain. Where that absorption is strong, the index is uncertain too, even at long wavelengths. In a magnet one shift for all transitions is crude, and those within an ion's own shell, which colour many such crystals, are missing.", "The remaining notes are on the crystal's structure and ground state.", "The crystal's relaxation began in space group P3m1 with 42 atoms in the primitive cell, and didn't keep that symmetry.", "The crystal lies 25 meV per atom above another structure of this formula, one from the Materials Project in space group I4_1/a."]}, "run_times": {"this_property": ["HSE06 single point with band energies (84 atoms, 6 k-points, bands at 2 k-points, spin-polarised): 5.9 min on 32 vCPUs (AMD EPYC).", "r²SCAN+U single point with independent-particle optics, 2 runs (84 atoms, 48 k-points, spin-polarised): 24 min (1 k-point for the optics, 221 empty bands) and 2.7 h (331 empty bands) on 32 vCPUs (AMD EPYC).", "Together these used 104 vCPU-hours."]}}